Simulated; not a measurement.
{"formula": "Th3AgC", "space_group": "Cmcm", "property": "orbital make-up of the electronic states", "method": {"name": "r²SCAN, with Löwdin's projections of the states", "program": "our DFT code", "known_error": "In our tests on 61 crystals, our DFT code and VASP agreed within 0.05 eV on a centre and 1 point on a share nine times in ten, but another choice of orbitals often changes a share by 10 to 60% of itself, and typically moves a centre by 0.1 eV, or by 0.3 for an early metal's d and 0.7 for a metal's p."}, "notes": ["Our DFT code projects the states on free atoms' orbitals, made orthogonal by Löwdin's method, and our own script averages over energy, so counts and shares are approximate.", "A shell's centre is the mean energy of the middle 80% of its filled states, over all its element's atoms, and its marks are the means around their 10% and 90% points. Its count includes its share of the bonds, so a formally empty shell has one too.", "Energies are from the Fermi level, and states are counted down to −12 eV, or −17 for Th 6d and C 2p. A shell may have gaps between its marks, so its centre is a mean and needn't be a level. Weight in a distant band can pull a mark far out, and the centre too.", "Densities of states are of both spins, and are converged to about 5%, except beside narrow peaks and in dips. Those at the Fermi level are averaged over about 0.1 eV, so beside a steep edge they take in its tail.", "The rest of the states lies in shells that aren't named, such as most elements' outer s, or in no orbital, as between the atoms. Most metals' empty p shells aren't projected on, so their neighbours' counts and shares take in part of that weight.", "The d shell of Th is wide enough to take in part of the neighbours' states, so its weight in the filled states and at the Fermi level can be too high.", "The f shell of Th is empty in the free atom, so its count is mixed in from other states, and its weight in the filled states and at the Fermi level depends much on the projection.", "These states are calculated without spin–orbit coupling, which would split Th 5f and Th 6d."], "values": {"filled_shells": {"Th 6d": {"electrons_per_atom": 2.8, "centre_eV": -1.81, "lower_mark_eV": null, "upper_mark_eV": -0.3}, "Th 5f": {"electrons_per_atom": 0.4, "centre_eV": -1.53, "lower_mark_eV": -5.1, "upper_mark_eV": -0.2}, "Ag 4d": {"electrons_per_atom": 9.6, "centre_eV": -5.32, "lower_mark_eV": -5.5, "upper_mark_eV": -5.1}, "C 2p": {"electrons_per_atom": 3.0, "centre_eV": -2.49, "lower_mark_eV": -3.7, "upper_mark_eV": -1.1}}, "states_at_the_fermi_level_per_eV_per_atom": 0.77, "mean_states_per_eV_per_atom_in_ranges_from_the_fermi_level": {"−1.5 to 0 eV": 0.86, "−0.3 to 0 eV": 0.99, "0 to 0.3 eV": 0.71, "0 to 1.5 eV": 1.0}, "shares_at_the_fermi_level_percent": {"Th 6d": 62, "Th 5f": 18, "C 2p": 5, "Ag 4d": 1, "the rest": 14}, "states_at_the_fermi_level_per_eV_per_atom_of_its_element": {"Th 6d": 0.79, "Th 5f": 0.23, "Ag 4d": 0.054, "C 2p": 0.18}}, "structure": {"cell": {"a": 3.775, "b": 12.916, "c": 10.261}, "sites": [["Th", "4c", 0, 0.052, 0.25], ["Th", "8f", 0, 0.3722, 0.0491], ["Ag", "4c", 0, 0.7519, 0.25], ["C", "4a", 0, 0, 0]], "relaxed_in": "r²SCAN", "starting_structure": "a calculated one from the Open Quantum Materials Database"}, "ground_state": {"method": "r²SCAN", "program": "our DFT code", "energy_above_hull_meV_per_atom": 0, "magnetic_order": "none"}, "notes_on_the_results": {"notes": ["Part of Th 6d lies far down, among the s bands, which pull its lower mark down to −5.5 eV, so that isn't given as a value.", "Within 1.5 eV of the Fermi level the density of states, per eV and atom and averaged over about 0.1 eV, is highest (1.47) at the upper end of that range. Within 1.5 eV of the Fermi level it is lowest (0.67) at −0.80 eV."]}, "run_times": {"this_property": ["Our DFT code, r²SCAN single point with density of states (10 atoms, 400 k-points, 2,268-point k-mesh for the density of states): 70 s on 16 vCPUs (Intel Xeon)."]}}